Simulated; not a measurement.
{"formula": "Cr6GaSi", "space_group": "Pm-3", "property": "optical response and colour of a metal", "method": {"name": "r²SCAN", "program": "dft", "known_error": "In our tests on 21 metals, its reflectance near 633 nm missed the measured one by 4 percentage points in the median, but by 19 to 28 in copper, TiN and AuAl₂, and in an earlier test by 38 in VN."}, "notes": ["The spectrum is that of independent particles, without local fields or spin–orbit coupling. The free electrons' damping isn't calculated, but taken as 0.1 eV. The transitions between bands are smeared by 0.1 eV, and their lifetimes, which would smooth peaks and dips, are left out.", "A reflectance is a flat surface's at normal incidence, and the colour is that of its mirror reflection in daylight. They and ε are means over polarisations. The film is free-standing and has that mean ε, and the sunlight is AM1.5G. The sphere is far smaller than the wavelength, and a value for a range is a mean over photon energy. The dip is the lowest clear local minimum from 390 to 750 nm, and its place is only rough.", "These are the figures of the magnetic order that is given, and can change much with that order. The plasma energy and colour can be far off if the moments are false. Its magnetic order, with its orbitals, has less symmetry than the structure, and so adds to any difference between polarisations. Domains, or warmth, would average that part out.", "The lowest plasmon is taken as the first energy at which ε₁ rises through zero with an ε₂ under 2, or under 5 if that zero is sharp. The strongest peak of energy loss can lie far higher. Over 8 eV ε₁ often grazes zero, so the plasmon can be many eV wide, and another zero could have counted. Its energy hasn't been tested against measurement.", "The remaining notes are on the crystal's structure and ground state.", "r²SCAN puts the magnetic metals Cr, Fe and Co too low in energy beside many of their compounds, so one that has been made can seem unstable, most of all where that element is among its competing phases.", "r²SCAN can give a metal moments that are too large, or that the real one lacks, and can choose the wrong order."], "caution": "The crystal's structure or ground state is in some doubt; see the notes after the results.", "values": {"unscreened_plasma_energy_of_free_electrons_eV": 2.67, "lowest_plasmon_eV": 20.07, "interband_onset_eV": null, "reflectance_percent": {"450 nm": 56, "550 nm": 55, "633 nm": 57, "650 nm": 57}, "permittivity_at_633_nm": {"ε1": 4.8, "ε2": 28}, "dip_in_reflectance": {"wavelength_nm": 490, "reflectance_percent": 53}, "interband_ε2": {"0.5 eV": 62, "0.75 eV": 36, "1 eV": 30, "1.25 eV": 34, "1.5 eV": 33, "2 eV": 26, "3 eV": 23, "5 eV": 11}, "colour_CIELAB": {"L*": 79, "a*": 1, "b*": -1, "C*": 2}, "sunlight_absorbed_by_an_opaque_piece_percent": 43, "daylight_through_a_10_nm_film_percent": 17, "width_of_hyperbolic_range_eV": null, "absorption_of_a_small_sphere_in_water_um2_per_um3": {"400 to 700 nm": 9.4, "700 to 1350 nm": 3.4}, "mean_interband_ε2_from_800_to_2500_nm": 37}, "structure": {"cell": {"a": 4.631}, "sites": [["Cr", "6f", 0.2556, 0, 0.5], ["Ga", "1a", 0, 0, 0], ["Si", "1b", 0.5, 0.5, 0.5]], "relaxed_in": "r²SCAN", "starting_structure": "a calculated one, made by putting other elements into a structure from the Materials Project or the Crystallography Open Database and relaxing it with the learned potential PET-OMat"}, "ground_state": {"method": "r²SCAN", "program": "dft", "energy_above_hull_meV_per_atom": 74, "magnetic_order": "antiferromagnetic"}, "notes_on_the_results": {"notes": ["The mean ε₁ first rises through zero at 0.27 eV, but with an ε₂ of 69 that is too damped to count as a plasmon. The lowest zero that is sharp, or has little loss, is the plasmon at 20.07 eV.", "Up to 8 eV, the mean ε₂ of the transitions between bands has a local peak of 62 at 0.5 eV. It is already over 1 at 0.3 eV, the lowest energy that is looked at, so no onset is given. A clear window, in which it stays under 1 just above the plasmon, is looked for only where the plasmon lies under 5 eV.", "At 633 nm, depending on the polarisation, the reflectance runs from 50 to 60%, a contrast of 9 points by the unrounded values.", "The absorption of a small sphere of it in water has no strong, clear peak between 0.5 and 5 eV, but rises to 49 μm² per μm³ by 5 eV. The sphere's plasmon needs ε₁ near −3.5 and a small ε₂.", "From 2.79 eV to 3.33 eV, ε₁ is negative for one polarisation and positive for another, and that is the widest of several such stretches. But to count as hyperbolic it has to be larger in size than ε₂ in both, and no such range is 0.05 eV wide. Within that stretch it comes nearest at 3.08 eV, where ε is −2.2 + 20i at 44° from c and 3.7 + 28i at 55° from c.", "The order of its spins splits polarisations that the structure makes alike, so its contrast between polarisations and any hyperbolic range may owe something to that order, and aren't given as values.", "The remaining notes are on the crystal's structure and ground state.", "In its magnetic order, a distortion strains the crystal by up to 1.0%, which is averaged out in the structure that is given."]}, "run_times": {"this_property": ["r²SCAN single point with independent-particle optics (8 atoms, 896 k-points, 116 bands, k·p interpolation between the k-points, spin-polarised): 77 s on 16 vCPUs (AMD EPYC)."]}}